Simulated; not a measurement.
{"formula": "NbFeSb", "space_group": "F-43m", "property": "the elastic constants, and the bulk, shear and Young's moduli", "method": {"name": "small strains, starting from the crystal as relaxed in r²SCAN", "program": "VASP 6.6.1", "run_in": "r²SCAN", "as_run": ["VASP strained the relaxed crystal, in r²SCAN."], "in_general": "The cell is strained slightly along each independent direction, its atoms are relaxed, and the elastic constants are read from the stresses, in the ground state's own method and magnetic order. The moduli are Hill's means for a dense polycrystal at 0 K. They say how a perfect crystal gives at first, and nothing of when it yields or breaks. Our DFT code, VASP or ABINIT gives the forces and stresses, and our own scripts fit the constants to them. Outside our DFT code they also relax the atoms, and they correct VASP's stress for its cutoff."}, "notes": ["VASP strained the relaxed crystal, in r²SCAN."], "structure": {"cell": {"a": 5.924}, "sites": [["Nb", "4a", 0, 0, 0], ["Fe", "4c", 0.25, 0.25, 0.25], ["Sb", "4b", 0.5, 0.5, 0.5]], "relaxed_in": "r²SCAN", "starting_structure": "a calculated one from the Materials Project"}, "values": {"bulk_modulus_in_GPa": 179, "shear_modulus_in_GPa": 89, "Young's_modulus_in_GPa": 229}, "notes_on_the_results": {"notes": ["Elastic constants in GPa (atoms relaxed under strains of about 1%): C₁₁ = 343, C₁₂ = 97.2, C₄₄ = 71.8.", "A polycrystal, by Hill's mean: bulk modulus 179 GPa, shear modulus 89.1 GPa, Young's modulus 229 GPa, Poisson's ratio 0.29."]}, "run_times": {"this_calculation": ["The learned potential PET-OMat, finite-difference Hessian to precondition DFT's relaxation, 2 runs (3 atoms): 10 s each on 4 vCPUs (AMD EPYC).", "VASP, r²SCAN relaxation in a fixed cell for the elastic constants, 2 runs (3 atoms, 1,024 k-points, 3 steps): 4.2 to 4.4 min each on 16 vCPUs (Intel Xeon).", "Together these used 2.3 vCPU-hours."]}}